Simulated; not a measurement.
{"material": "amorphous Sc₀.₅Si₀.₅O₁.₅N₀.₁₇ on GaN", "family": "amorphous insulators on GaN and silicon carbide", "design": {"channel": "GaN", "host": "Sc", "guest": "Si", "share": 0.5, "nitrogen": 0.1}, "what": "one periodic stack of amorphous Sc₀.₅Si₀.₅O₁.₅N₀.₁₇ and GaN(0001), with two interfaces", "formula": "Ga120Sc22H18N128O74Si22", "method": "Quenched from the melt with the learned potential PET-MAD, and partly relaxed in r²SCAN with the channel's inner planes held. The barriers use this stack's line-up, HSE06 edges for the channel, and dielectric-dependent PBE0 edges for the vibrating glass. The channel is two mirrored halves, whose backs are capped with hydrogen and face each other across a gap.", "check_against_measurements": {"summary": "Barriers for holes were compared with 18 photoemission values from three groups, mostly of simple oxides on GaN. A change of insulator within one group's values was 0.63 eV off, against 1.03 eV for predicting no change, but among the metal oxides alone it was hardly better than predicting no change. Barriers for electrons failed the same check (1.6 eV off, no better than no change), and oxynitrides, the interface's own dipole and the other properties are unchecked.", "properties": {"barrier for holes": {"bar": "missed, with an error in a change of 0.63 eV, where 0.5 was allowed and predicting no change gives 1.03", "least_change_taken_as_resolved": "0.65 eV"}}, "failed": {"barrier for electrons": "an error in a change of 1.63 eV, against a bar of 0.50 and 1.60 for predicting no change"}}, "known_limit": "Against 12 measured cases on GaN and SiC, ten of this method's conduction edges were within about 0.8 eV, as often high as low. MgO's was about 3 eV too low, and that of an oxide of Al and Ti 1.5 eV too high. So a change in the barrier for electrons between insulators was no better than predicting none.", "caveats": ["By our own rule, a cell is partly crystallised if its cations' strongest Bragg peak is over half a perfect crystal's. Glassy ones have 0.15 to 0.4 of it, and some lie between.", "The hybrid's gaps of these glasses can miss those of real films by about 2 eV either way. Silica's is 9.9 eV against a measured 8.9 (Afanas'ev and Stesmans, 2000), and MgO's barriers on GaN are 2.3 eV for holes and 0.1 for electrons, against a measured 1.2 and 2.8 (Supardan and colleagues, 2019)."], "against_photoemission": "This very pair wasn't compared. In the check's SiO₂ on GaN, the barrier for holes is within 0.1 eV of the median of 2 series of measurements (whose values span 1.2 eV). Nitrogen moves the valence edge, and this design may miss by another amount.", "quench_ps": 13.8, "partly_crystallised": false, "strongest_bragg_peak_of_the_cations": 0.169, "barriers_ev": {"electrons": 2.976, "holes": 0.443}, "r2scan_gap_at_one_k_point_ev": 0.95, "largest_force_left_ev_angstrom": 0.091, "structure_from_learned_potential": {"lattice_angstrom": [[9.567, 5.524, 0.0], [-9.567, 5.524, 0.0], [0.0, 0.0, 46.925]], "sites_fractional": [["Ga", 0.9955, 0.4923, 0.5988], ["Ga", 0.1417, 0.8184, 0.5981], ["Ga", 0.992, 0.9993, 0.5977], ["Ga", 0.1662, 0.3318, 0.596], ["Ga", 0.3317, 0.6613, 0.5982], ["Ga", 0.3417, 0.166, 0.5978], ["Ga", 0.4982, 0.4913, 0.5975], ["Ga", 0.6643, 0.8284, 0.5995], ["Ga", 0.4856, 0.9897, 0.5969], ["Ga", 0.6667, 0.3364, 0.5999], ["Ga", 0.8476, 0.6664, 0.5992], ["Ga", 0.8243, 0.1603, 0.597], ["N", 0.1643, 0.6611, 0.586], ["N", 0.3188, 0.9866, 0.5845], ["N", 0.1685, 0.164, 0.5863], ["N", 0.3338, 0.499, 0.5839], ["N", 0.4975, 0.8288, 0.5852], ["N", 0.5015, 0.331, 0.5826], ["N", 0.6704, 0.6624, 0.5874], ["N", 0.8253, 0.9944, 0.5839], ["N", 0.655, 0.1608, 0.5858], ["N", 0.8371, 0.4982, 0.5834], ["N", 0.9942, 0.8401, 0.5813], ["N", 0.9968, 0.3287, 0.5834], ["Ga", 0.166, 0.6658, 0.5432], ["Ga", 0.3308, 0.9981, 0.5427], ["Ga", 0.1669, 0.1654, 0.5431], ["Ga", 0.3338, 0.5002, 0.5423], ["Ga", 0.5002, 0.8329, 0.5428], ["Ga", 0.5009, 0.3332, 0.5421], ["Ga", 0.6685, 0.6664, 0.5438], ["Ga", 0.8326, 0.999, 0.5425], ["Ga", 0.6651, 0.1669, 0.5432], ["Ga", 0.8339, 0.5, 0.5426], ["Ga", 0.9993, 0.8342, 0.5414], ["Ga", 0.9994, 0.3335, 0.5423], ["N", 0.0, 0.5, 0.5289], ["N", 0.1667, 0.8333, 0.5289], ["N", 0.0, 0.0, 0.5289], ["N", 0.1667, 0.3333, 0.5289], ["N", 0.3333, 0.6667, 0.5289], ["N", 0.3333, 0.1667, 0.5289], ["N", 0.5, 0.5, 0.5289], ["N", 0.6667, 0.8333, 0.5289], ["N", 0.5, 0.0, 0.5289], ["N", 0.6667, 0.3333, 0.5289], ["N", 0.8333, 0.6667, 0.5289], ["N", 0.8333, 0.1667, 0.5289], ["Ga", 0.0, 0.5, 0.4872], ["Ga", 0.1667, 0.8333, 0.4872], ["Ga", 0.0, 0.0, 0.4872], ["Ga", 0.1667, 0.3333, 0.4872], ["Ga", 0.3333, 0.6667, 0.4872], ["Ga", 0.3333, 0.1667, 0.4872], ["Ga", 0.5, 0.5, 0.4872], ["Ga", 0.6667, 0.8333, 0.4872], ["Ga", 0.5, 0.0, 0.4872], ["Ga", 0.6667, 0.3333, 0.4872], ["Ga", 0.8333, 0.6667, 0.4872], ["Ga", 0.8333, 0.1667, 0.4872], ["N", 0.1667, 0.6667, 0.4736], ["N", 0.3333, 1.0, 0.4736], ["N", 0.1667, 0.1667, 0.4736], ["N", 0.3333, 0.5, 0.4736], ["N", 0.5, 0.8333, 0.4736], ["N", 0.5, 0.3333, 0.4736], ["N", 0.6667, 0.6667, 0.4736], ["N", 0.8333, 1.0, 0.4736], ["N", 0.6667, 0.1667, 0.4736], ["N", 0.8333, 0.5, 0.4736], ["N", 0.0, 0.8333, 0.4736], ["N", 1.0, 0.3333, 0.4736], ["Ga", 0.1667, 0.6667, 0.4319], ["Ga", 0.3333, 1.0, 0.4319], ["Ga", 0.1667, 0.1667, 0.4319], ["Ga", 0.3333, 0.5, 0.4319], ["Ga", 0.5, 0.8333, 0.4319], ["Ga", 0.5, 0.3333, 0.4319], ["Ga", 0.6667, 0.6667, 0.4319], ["Ga", 0.8333, 1.0, 0.4319], ["Ga", 0.6667, 0.1667, 0.4319], ["Ga", 0.8333, 0.5, 0.4319], ["Ga", 0.0, 0.8333, 0.4319], ["Ga", 1.0, 0.3333, 0.4319], ["N", 0.0, 0.5, 0.4182], ["N", 0.1667, 0.8333, 0.4182], ["N", 0.0, 0.0, 0.4182], ["N", 0.1667, 0.3333, 0.4182], ["N", 0.3333, 0.6667, 0.4182], ["N", 0.3333, 0.1667, 0.4182], ["N", 0.5, 0.5, 0.4182], ["N", 0.6667, 0.8333, 0.4182], ["N", 0.5, 0.0, 0.4182], ["N", 0.6667, 0.3333, 0.4182], ["N", 0.8333, 0.6667, 0.4182], ["N", 0.8333, 0.1667, 0.4182], ["Ga", 0.0, 0.5, 0.3765], ["Ga", 0.1667, 0.8333, 0.3765], ["Ga", 0.0, 0.0, 0.3765], ["Ga", 0.1667, 0.3333, 0.3765], ["Ga", 0.3333, 0.6667, 0.3765], ["Ga", 0.3333, 0.1667, 0.3765], ["Ga", 0.5, 0.5, 0.3765], ["Ga", 0.6667, 0.8333, 0.3765], ["Ga", 0.5, 0.0, 0.3765], ["Ga", 0.6667, 0.3333, 0.3765], ["Ga", 0.8333, 0.6667, 0.3765], ["Ga", 0.8333, 0.1667, 0.3765], ["N", 0.1667, 0.6667, 0.3629], ["N", 0.3333, 1.0, 0.3629], ["N", 0.1667, 0.1667, 0.3629], ["N", 0.3333, 0.5, 0.3629], ["N", 0.5, 0.8333, 0.3629], ["N", 0.5, 0.3333, 0.3629], ["N", 0.6667, 0.6667, 0.3629], ["N", 0.8333, 1.0, 0.3629], ["N", 0.6667, 0.1667, 0.3629], ["N", 0.8333, 0.5, 0.3629], ["N", 0.0, 0.8333, 0.3629], ["N", 1.0, 0.3333, 0.3629], ["H", 0.3333, 1.0, 0.3412], ["H", 0.1667, 0.1667, 0.3412], ["H", 0.3333, 0.5, 0.3412], ["H", 0.5, 0.8333, 0.3412], ["H", 0.6667, 0.6667, 0.3412], ["H", 0.6667, 0.1667, 0.3412], ["H", 0.8333, 0.5, 0.3412], ["H", 0.0, 0.8333, 0.3412], ["H", 1.0, 0.3333, 0.3412], ["Ga", 0.0067, 0.5135, 0.0008], ["Ga", 0.1775, 0.8399, 0.9995], ["Ga", 0.0051, 0.0006, 0.0017], ["Ga", 0.1681, 0.343, 0.9992], ["Ga", 0.3361, 0.6717, 0.0], ["Ga", 0.3388, 0.1723, 0.0037], ["Ga", 0.5021, 0.5047, 0.0037], ["Ga", 0.6734, 0.8439, 0.9982], ["Ga", 0.5015, 0.0024, 0.0002], ["Ga", 0.669, 0.3348, 0.0024], ["Ga", 0.8373, 0.6675, 0.9999], ["Ga", 0.8343, 0.1704, 0.0017], ["N", 0.1731, 0.6731, 0.0149], ["N", 0.3411, 0.0076, 0.0154], ["N", 0.1689, 0.1744, 0.0131], ["N", 0.335, 0.5058, 0.0142], ["N", 0.5063, 0.8377, 0.0131], ["N", 0.5045, 0.3392, 0.0162], ["N", 0.6728, 0.6759, 0.0121], ["N", 0.8389, 0.0038, 0.0139], ["N", 0.6653, 0.1673, 0.0146], ["N", 0.8356, 0.5025, 0.0139], ["N", 0.0051, 0.832, 0.0139], ["N", 0.0009, 0.3407, 0.0129], ["Ga", 0.1678, 0.6679, 0.0557], ["Ga", 0.3344, 0.0002, 0.0562], ["Ga", 0.1667, 0.1681, 0.0554], ["Ga", 0.3328, 0.5009, 0.0557], ["Ga", 0.501, 0.8338, 0.055], ["Ga", 0.5007, 0.3337, 0.0568], ["Ga", 0.6686, 0.6691, 0.0551], ["Ga", 0.8336, 0.9999, 0.0555], ["Ga", 0.6655, 0.166, 0.0559], ["Ga", 0.834, 0.5006, 0.0557], ["Ga", 0.0012, 0.8326, 0.0553], ["Ga", 0.0004, 0.3346, 0.0551], ["N", 0.0, 0.5, 0.069], ["N", 0.1667, 0.8333, 0.069], ["N", 0.0, 0.0, 0.069], ["N", 0.1667, 0.3333, 0.069], ["N", 0.3333, 0.6667, 0.069], ["N", 0.3333, 0.1667, 0.069], ["N", 0.5, 0.5, 0.069], ["N", 0.6667, 0.8333, 0.069], ["N", 0.5, 0.0, 0.069], ["N", 0.6667, 0.3333, 0.069], ["N", 0.8333, 0.6667, 0.069], ["N", 0.8333, 0.1667, 0.069], ["Ga", 0.0, 0.5, 0.1107], ["Ga", 0.1667, 0.8333, 0.1107], ["Ga", 0.0, 0.0, 0.1107], ["Ga", 0.1667, 0.3333, 0.1107], ["Ga", 0.3333, 0.6667, 0.1107], ["Ga", 0.3333, 0.1667, 0.1107], ["Ga", 0.5, 0.5, 0.1107], ["Ga", 0.6667, 0.8333, 0.1107], ["Ga", 0.5, 0.0, 0.1107], ["Ga", 0.6667, 0.3333, 0.1107], ["Ga", 0.8333, 0.6667, 0.1107], ["Ga", 0.8333, 0.1667, 0.1107], ["N", 0.1667, 0.6667, 0.1243], ["N", 0.3333, 1.0, 0.1243], ["N", 0.1667, 0.1667, 0.1243], ["N", 0.3333, 0.5, 0.1243], ["N", 0.5, 0.8333, 0.1243], ["N", 0.5, 0.3333, 0.1243], ["N", 0.6667, 0.6667, 0.1243], ["N", 0.8333, 1.0, 0.1243], ["N", 0.6667, 0.1667, 0.1243], ["N", 0.8333, 0.5, 0.1243], ["N", 0.0, 0.8333, 0.1243], ["N", 1.0, 0.3333, 0.1243], ["Ga", 0.1667, 0.6667, 0.166], ["Ga", 0.3333, 1.0, 0.166], ["Ga", 0.1667, 0.1667, 0.166], ["Ga", 0.3333, 0.5, 0.166], ["Ga", 0.5, 0.8333, 0.166], ["Ga", 0.5, 0.3333, 0.166], ["Ga", 0.6667, 0.6667, 0.166], ["Ga", 0.8333, 1.0, 0.166], ["Ga", 0.6667, 0.1667, 0.166], ["Ga", 0.8333, 0.5, 0.166], ["Ga", 0.0, 0.8333, 0.166], ["Ga", 1.0, 0.3333, 0.166], ["N", 0.0, 0.5, 0.1797], ["N", 0.1667, 0.8333, 0.1797], ["N", 0.0, 0.0, 0.1797], ["N", 0.1667, 0.3333, 0.1797], ["N", 0.3333, 0.6667, 0.1797], ["N", 0.3333, 0.1667, 0.1797], ["N", 0.5, 0.5, 0.1797], ["N", 0.6667, 0.8333, 0.1797], ["N", 0.5, 0.0, 0.1797], ["N", 0.6667, 0.3333, 0.1797], ["N", 0.8333, 0.6667, 0.1797], ["N", 0.8333, 0.1667, 0.1797], ["Ga", 0.0, 0.5, 0.2214], ["Ga", 0.1667, 0.8333, 0.2214], ["Ga", 0.0, 0.0, 0.2214], ["Ga", 0.1667, 0.3333, 0.2214], ["Ga", 0.3333, 0.6667, 0.2214], ["Ga", 0.3333, 0.1667, 0.2214], ["Ga", 0.5, 0.5, 0.2214], ["Ga", 0.6667, 0.8333, 0.2214], ["Ga", 0.5, 0.0, 0.2214], ["Ga", 0.6667, 0.3333, 0.2214], ["Ga", 0.8333, 0.6667, 0.2214], ["Ga", 0.8333, 0.1667, 0.2214], ["N", 0.1667, 0.6667, 0.235], ["N", 0.3333, 1.0, 0.235], ["N", 0.1667, 0.1667, 0.235], ["N", 0.3333, 0.5, 0.235], ["N", 0.5, 0.8333, 0.235], ["N", 0.5, 0.3333, 0.235], ["N", 0.6667, 0.6667, 0.235], ["N", 0.8333, 1.0, 0.235], ["N", 0.6667, 0.1667, 0.235], ["N", 0.8333, 0.5, 0.235], ["N", 0.0, 0.8333, 0.235], ["N", 1.0, 0.3333, 0.235], ["H", 0.3333, 1.0, 0.2568], ["H", 0.1667, 0.1667, 0.2568], ["H", 0.3333, 0.5, 0.2568], ["H", 0.5, 0.8333, 0.2568], ["H", 0.6667, 0.6667, 0.2568], ["H", 0.6667, 0.1667, 0.2568], ["H", 0.8333, 0.5, 0.2568], ["H", 0.0, 0.8333, 0.2568], ["H", 1.0, 0.3333, 0.2568], ["O", 0.9993, 0.4585, 0.6401], ["O", 0.9593, 0.4628, 0.7033], ["O", 0.6544, 0.1665, 0.8354], ["O", 0.3533, 0.069, 0.8], ["O", 0.2164, 0.9125, 0.8484], ["Sc", 0.4311, 0.1562, 0.7197], ["O", 0.1689, 0.293, 0.7785], ["O", 0.4542, 0.4417, 0.6351], ["O", 0.8978, 0.48, 0.9199], ["O", 0.6973, 0.0784, 0.9135], ["O", 0.3902, 0.0444, 0.6845], ["Sc", 0.8675, 0.8538, 0.9372], ["N", 0.9904, 0.725, 0.6299], ["O", 0.4114, 0.4095, 0.8659], ["Sc", 0.1986, 0.0195, 0.9408], ["O", 0.573, 0.8135, 0.7363], ["Si", 0.3438, 0.7732, 0.6606], ["Sc", 0.8137, 0.7271, 0.7062], ["Si", 0.509, 0.3389, 0.9533], ["O", 0.5935, 0.7447, 0.7905], ["Sc", 0.0774, 0.3779, 0.7128], ["O", 0.4821, 0.3594, 0.9207], ["O", 0.9645, 0.6682, 0.8435], ["O", 0.0165, 0.9728, 0.9633], ["O", 0.7092, 0.042, 0.704], ["O", 0.172, 0.373, 0.8351], ["O", 0.501, 0.0028, 0.7342], ["O", 0.4165, 0.1634, 0.8503], ["Sc", 0.2969, 0.4719, 0.7961], ["Si", 0.8076, 0.4429, 0.715], ["O", 0.4356, 0.1718, 0.6322], ["O", 0.7108, 0.4108, 0.6351], ["Si", 0.9857, 0.6694, 0.807], ["Sc", 0.7937, 0.2867, 0.8983], ["O", 0.9884, 0.2818, 0.9115], ["O", 0.0314, 0.5795, 0.9624], ["Si", 0.5187, 0.46, 0.8374], ["O", 0.0608, 0.1659, 0.8698], ["O", 0.6789, 0.2827, 0.7203], ["Sc", 0.2788, 0.5248, 0.8636], ["O", 0.39, 0.9129, 0.6384], ["O", 0.1918, 0.9814, 0.6446], ["O", 0.4632, 0.3279, 0.6948], ["Si", 0.9389, 0.6183, 0.9394], ["Si", 0.4874, 0.7264, 0.7642], ["O", 0.3376, 0.6935, 0.961], ["O", 0.1927, 0.7152, 0.6737], ["O", 0.8345, 0.6549, 0.959], ["O", 0.044, 0.0181, 0.7732], ["Si", 0.5923, 0.2503, 0.8504], ["Si", 0.345, 0.8329, 0.9465], ["Sc", 0.4596, 0.4589, 0.7258], ["Sc", 0.3828, 0.2272, 0.889], ["Sc", 0.3274, 0.4166, 0.9331], ["O", 0.2666, 0.5119, 0.9078], ["Si", 0.8086, 0.621, 0.7587], ["O", 0.7045, 0.8862, 0.9564], ["O", 0.4227, 0.4069, 0.809], ["O", 0.1433, 0.6075, 0.8678], ["Sc", 0.0953, 0.4716, 0.9307], ["O", 0.7552, 0.0865, 0.778], ["N", 0.9226, 0.777, 0.7435], ["Sc", 0.9792, 0.6035, 0.6677], ["O", 0.2673, 0.0266, 0.9024], ["O", 0.6402, 0.8814, 0.8387], ["O", 0.4889, 0.4704, 0.965], ["Sc", 0.8393, 0.0429, 0.6675], ["N", 0.848, 0.1673, 0.6358], ["O", 0.3137, 0.8054, 0.9131], ["O", 0.9894, 0.8138, 0.6816], ["Sc", 0.734, 0.0611, 0.8195], ["Sc", 0.2677, 0.1723, 0.7749], ["Sc", 0.5971, 0.4324, 0.6637], ["O", 0.0224, 0.5378, 0.8128], ["O", 0.5441, 0.6024, 0.6784], ["Si", 0.2824, 0.0529, 0.8307], ["O", 0.8299, 0.6201, 0.7933], ["Si", 0.6836, 0.0247, 0.9451], ["N", 0.2424, 0.8864, 0.9623], ["O", 0.9351, 0.0106, 0.9127], ["O", 0.748, 0.8477, 0.6871], ["Si", 0.0401, 0.1698, 0.9035], ["O", 0.3957, 0.5587, 0.7578], ["N", 0.1065, 0.8058, 0.7878], ["O", 0.6048, 0.2594, 0.8853], ["O", 0.5158, 0.968, 0.958], ["O", 0.7947, 0.1546, 0.9642], ["N", 0.7812, 0.5384, 0.6904], ["Si", 0.9985, 0.5378, 0.848], ["O", 0.9471, 0.2391, 0.7396], ["Si", 0.5984, 0.7647, 0.6704], ["O", 0.3941, 0.6373, 0.8308], ["Si", 0.0929, 0.2027, 0.8365], ["O", 0.9469, 0.1371, 0.8195], ["Sc", 0.333, 0.4726, 0.6609], ["O", 0.9951, 0.2511, 0.6795], ["O", 0.89, 0.3923, 0.863], ["Si", 0.3545, 0.036, 0.652], ["Si", 0.5524, 0.9159, 0.7134], ["O", 0.3451, 0.652, 0.6395], ["O", 0.618, 0.6293, 0.8389], ["O", 0.9556, 0.9642, 0.6387], ["O", 0.8426, 0.4989, 0.7481], ["Sc", 0.1806, 0.8187, 0.8852], ["Sc", 0.9688, 0.1447, 0.7743], ["O", 0.6631, 0.587, 0.7423], ["Si", 0.0715, 0.8933, 0.7599], ["O", 0.198, 0.2208, 0.9172], ["Sc", 0.316, 0.9076, 0.7724], ["O", 0.0096, 0.7621, 0.9198], ["O", 0.6269, 0.4002, 0.8381], ["O", 0.275, 0.4403, 0.702], ["O", 0.4159, 0.2932, 0.7488], ["O", 0.1874, 0.1306, 0.8272], ["O", 0.3797, 0.7709, 0.7763], ["O", 0.3629, 0.1953, 0.9637], ["N", 0.2379, 0.003, 0.7461], ["O", 0.6452, 0.3372, 0.9634], ["Sc", 0.7368, 0.1573, 0.7394], ["O", 0.1738, 0.3911, 0.9608], ["Si", 0.9937, 0.3088, 0.6468], ["Si", 0.0256, 0.8705, 0.6496], ["Si", 0.5657, 0.73, 0.8248], ["O", 0.1517, 0.3417, 0.6361], ["O", 0.6482, 0.8354, 0.639], ["N", 0.4788, 0.8125, 0.6839]]}, "structure_after_r2scan": {"lattice_angstrom": [[9.567, 5.524, 0.0], [-9.567, 5.524, 0.0], [0.0, 0.0, 46.925]], "sites_fractional": [["Ga", 0.9968, 0.4906, 0.5982], ["Ga", 0.138, 0.8152, 0.5977], ["Ga", 0.9896, 0.9943, 0.5977], ["Ga", 0.165, 0.3304, 0.5963], ["Ga", 0.3317, 0.6613, 0.5978], ["Ga", 0.3406, 0.1651, 0.598], ["Ga", 0.4961, 0.4884, 0.5982], ["Ga", 0.6634, 0.8272, 0.5986], ["Ga", 0.4844, 0.9898, 0.5969], ["Ga", 0.6656, 0.3407, 0.5981], ["Ga", 0.8376, 0.6513, 0.602], ["Ga", 0.8232, 0.1587, 0.5971], ["N", 0.1641, 0.66, 0.5856], ["N", 0.3167, 0.9859, 0.5845], ["N", 0.1666, 0.162, 0.5865], ["N", 0.3321, 0.4978, 0.5839], ["N", 0.4967, 0.8294, 0.5848], ["N", 0.4974, 0.3288, 0.5821], ["N", 0.6666, 0.6598, 0.5872], ["N", 0.8251, 0.9939, 0.5837], ["N", 0.6546, 0.1625, 0.586], ["N", 0.8403, 0.4959, 0.5825], ["N", 0.9876, 0.8333, 0.5816], ["N", 0.9961, 0.3263, 0.5833], ["Ga", 0.1659, 0.6656, 0.5432], ["Ga", 0.3303, 0.998, 0.5429], ["Ga", 0.1667, 0.1653, 0.5434], ["Ga", 0.3337, 0.5, 0.5425], ["Ga", 0.5, 0.8329, 0.5427], ["Ga", 0.5001, 0.3332, 0.5418], ["Ga", 0.6685, 0.6657, 0.5443], ["Ga", 0.8327, 0.999, 0.5425], ["Ga", 0.6651, 0.1671, 0.5433], ["Ga", 0.8349, 0.5009, 0.5423], ["Ga", 0.9981, 0.8333, 0.5419], ["Ga", 0.9994, 0.3333, 0.5423], ["N", 0.0, 0.5, 0.5289], ["N", 0.1667, 0.8333, 0.5289], ["N", 0.0, 0.0, 0.5289], ["N", 0.1667, 0.3333, 0.5289], ["N", 0.3333, 0.6667, 0.5289], ["N", 0.3333, 0.1667, 0.5289], ["N", 0.5, 0.5, 0.5289], ["N", 0.6667, 0.8333, 0.5289], ["N", 0.5, 0.0, 0.5289], ["N", 0.6667, 0.3333, 0.5289], ["N", 0.8333, 0.6667, 0.5289], ["N", 0.8333, 0.1667, 0.5289], ["Ga", 0.0, 0.5, 0.4872], ["Ga", 0.1667, 0.8333, 0.4872], ["Ga", 0.0, 0.0, 0.4872], ["Ga", 0.1667, 0.3333, 0.4872], ["Ga", 0.3333, 0.6667, 0.4872], ["Ga", 0.3333, 0.1667, 0.4872], ["Ga", 0.5, 0.5, 0.4872], ["Ga", 0.6667, 0.8333, 0.4872], ["Ga", 0.5, 0.0, 0.4872], ["Ga", 0.6667, 0.3333, 0.4872], ["Ga", 0.8333, 0.6667, 0.4872], ["Ga", 0.8333, 0.1667, 0.4872], ["N", 0.1667, 0.6667, 0.4736], ["N", 0.3333, 1.0, 0.4736], ["N", 0.1667, 0.1667, 0.4736], ["N", 0.3333, 0.5, 0.4736], ["N", 0.5, 0.8333, 0.4736], ["N", 0.5, 0.3333, 0.4736], ["N", 0.6667, 0.6667, 0.4736], ["N", 0.8333, 1.0, 0.4736], ["N", 0.6667, 0.1667, 0.4736], ["N", 0.8333, 0.5, 0.4736], ["N", 0.0, 0.8333, 0.4736], ["N", 1.0, 0.3333, 0.4736], ["Ga", 0.1667, 0.6667, 0.4319], ["Ga", 0.3333, 1.0, 0.4319], ["Ga", 0.1667, 0.1667, 0.4319], ["Ga", 0.3333, 0.5, 0.4319], ["Ga", 0.5, 0.8333, 0.4319], ["Ga", 0.5, 0.3333, 0.4319], ["Ga", 0.6667, 0.6667, 0.4319], ["Ga", 0.8333, 1.0, 0.4319], ["Ga", 0.6667, 0.1667, 0.4319], ["Ga", 0.8333, 0.5, 0.4319], ["Ga", 0.0, 0.8333, 0.4319], ["Ga", 1.0, 0.3333, 0.4319], ["N", 0.0, 0.5, 0.4182], ["N", 0.1667, 0.8333, 0.4182], ["N", 0.0, 0.0, 0.4182], ["N", 0.1667, 0.3333, 0.4182], ["N", 0.3333, 0.6667, 0.4182], ["N", 0.3333, 0.1667, 0.4182], ["N", 0.5, 0.5, 0.4182], ["N", 0.6667, 0.8333, 0.4182], ["N", 0.5, 0.0, 0.4182], ["N", 0.6667, 0.3333, 0.4182], ["N", 0.8333, 0.6667, 0.4182], ["N", 0.8333, 0.1667, 0.4182], ["Ga", 0.0, 0.5, 0.3765], ["Ga", 0.1667, 0.8333, 0.3765], ["Ga", 0.0, 0.0, 0.3765], ["Ga", 0.1667, 0.3333, 0.3765], ["Ga", 0.3333, 0.6667, 0.3765], ["Ga", 0.3333, 0.1667, 0.3765], ["Ga", 0.5, 0.5, 0.3765], ["Ga", 0.6667, 0.8333, 0.3765], ["Ga", 0.5, 0.0, 0.3765], ["Ga", 0.6667, 0.3333, 0.3765], ["Ga", 0.8333, 0.6667, 0.3765], ["Ga", 0.8333, 0.1667, 0.3765], ["N", 0.1667, 0.6667, 0.3629], ["N", 0.3333, 1.0, 0.3629], ["N", 0.1667, 0.1667, 0.3629], ["N", 0.3333, 0.5, 0.3629], ["N", 0.5, 0.8333, 0.3629], ["N", 0.5, 0.3333, 0.3629], ["N", 0.6667, 0.6667, 0.3629], ["N", 0.8333, 1.0, 0.3629], ["N", 0.6667, 0.1667, 0.3629], ["N", 0.8333, 0.5, 0.3629], ["N", 0.0, 0.8333, 0.3629], ["N", 1.0, 0.3333, 0.3629], ["H", 0.3333, 1.0, 0.3412], ["H", 0.1667, 0.1667, 0.3412], ["H", 0.3333, 0.5, 0.3412], ["H", 0.5, 0.8333, 0.3412], ["H", 0.6667, 0.6667, 0.3412], ["H", 0.6667, 0.1667, 0.3412], ["H", 0.8333, 0.5, 0.3412], ["H", 0.0, 0.8333, 0.3412], ["H", 1.0, 0.3333, 0.3412], ["Ga", 0.0068, 0.513, 0.0003], ["Ga", 0.1775, 0.8392, 0.9988], ["Ga", 0.0044, 0.9996, 0.0009], ["Ga", 0.1674, 0.3422, 0.9988], ["Ga", 0.3367, 0.6719, 0.9994], ["Ga", 0.3388, 0.1722, 0.0034], ["Ga", 0.5017, 0.5046, 0.0031], ["Ga", 0.673, 0.8434, 0.9977], ["Ga", 0.5013, 0.0021, 0.9996], ["Ga", 0.6684, 0.3346, 0.0015], ["Ga", 0.837, 0.6668, 0.9993], ["Ga", 0.8341, 0.1701, 0.0009], ["N", 0.1733, 0.6726, 0.0146], ["N", 0.341, 0.0074, 0.0151], ["N", 0.1685, 0.1735, 0.0129], ["N", 0.3347, 0.5055, 0.0139], ["N", 0.5067, 0.8381, 0.0131], ["N", 0.5047, 0.3395, 0.0159], ["N", 0.6728, 0.6756, 0.0118], ["N", 0.8389, 0.0036, 0.0135], ["N", 0.6655, 0.1675, 0.0141], ["N", 0.8353, 0.502, 0.0136], ["N", 0.005, 0.8316, 0.0135], ["N", 0.0003, 0.3402, 0.0128], ["Ga", 0.1679, 0.6679, 0.0554], ["Ga", 0.3345, 0.0001, 0.0559], ["Ga", 0.1664, 0.1679, 0.0552], ["Ga", 0.3326, 0.5009, 0.0554], ["Ga", 0.501, 0.8339, 0.0549], ["Ga", 0.5008, 0.3338, 0.0566], ["Ga", 0.6686, 0.6692, 0.0548], ["Ga", 0.8336, 0.9999, 0.0552], ["Ga", 0.6655, 0.1661, 0.0555], ["Ga", 0.8338, 0.5004, 0.0554], ["Ga", 0.0013, 0.8325, 0.055], ["Ga", 0.0001, 0.3346, 0.0549], ["N", 0.0, 0.5, 0.069], ["N", 0.1667, 0.8333, 0.069], ["N", 0.0, 0.0, 0.069], ["N", 0.1667, 0.3333, 0.069], ["N", 0.3333, 0.6667, 0.069], ["N", 0.3333, 0.1667, 0.069], ["N", 0.5, 0.5, 0.069], ["N", 0.6667, 0.8333, 0.069], ["N", 0.5, 0.0, 0.069], ["N", 0.6667, 0.3333, 0.069], ["N", 0.8333, 0.6667, 0.069], ["N", 0.8333, 0.1667, 0.069], ["Ga", 0.0, 0.5, 0.1107], ["Ga", 0.1667, 0.8333, 0.1107], ["Ga", 0.0, 0.0, 0.1107], ["Ga", 0.1667, 0.3333, 0.1107], ["Ga", 0.3333, 0.6667, 0.1107], ["Ga", 0.3333, 0.1667, 0.1107], ["Ga", 0.5, 0.5, 0.1107], ["Ga", 0.6667, 0.8333, 0.1107], ["Ga", 0.5, 0.0, 0.1107], ["Ga", 0.6667, 0.3333, 0.1107], ["Ga", 0.8333, 0.6667, 0.1107], ["Ga", 0.8333, 0.1667, 0.1107], ["N", 0.1667, 0.6667, 0.1243], ["N", 0.3333, 1.0, 0.1243], ["N", 0.1667, 0.1667, 0.1243], ["N", 0.3333, 0.5, 0.1243], ["N", 0.5, 0.8333, 0.1243], ["N", 0.5, 0.3333, 0.1243], ["N", 0.6667, 0.6667, 0.1243], ["N", 0.8333, 1.0, 0.1243], ["N", 0.6667, 0.1667, 0.1243], ["N", 0.8333, 0.5, 0.1243], ["N", 0.0, 0.8333, 0.1243], ["N", 1.0, 0.3333, 0.1243], ["Ga", 0.1667, 0.6667, 0.166], ["Ga", 0.3333, 1.0, 0.166], ["Ga", 0.1667, 0.1667, 0.166], ["Ga", 0.3333, 0.5, 0.166], ["Ga", 0.5, 0.8333, 0.166], ["Ga", 0.5, 0.3333, 0.166], ["Ga", 0.6667, 0.6667, 0.166], ["Ga", 0.8333, 1.0, 0.166], ["Ga", 0.6667, 0.1667, 0.166], ["Ga", 0.8333, 0.5, 0.166], ["Ga", 0.0, 0.8333, 0.166], ["Ga", 1.0, 0.3333, 0.166], ["N", 0.0, 0.5, 0.1797], ["N", 0.1667, 0.8333, 0.1797], ["N", 0.0, 0.0, 0.1797], ["N", 0.1667, 0.3333, 0.1797], ["N", 0.3333, 0.6667, 0.1797], ["N", 0.3333, 0.1667, 0.1797], ["N", 0.5, 0.5, 0.1797], ["N", 0.6667, 0.8333, 0.1797], ["N", 0.5, 0.0, 0.1797], ["N", 0.6667, 0.3333, 0.1797], ["N", 0.8333, 0.6667, 0.1797], ["N", 0.8333, 0.1667, 0.1797], ["Ga", 0.0, 0.5, 0.2214], ["Ga", 0.1667, 0.8333, 0.2214], ["Ga", 0.0, 0.0, 0.2214], ["Ga", 0.1667, 0.3333, 0.2214], ["Ga", 0.3333, 0.6667, 0.2214], ["Ga", 0.3333, 0.1667, 0.2214], ["Ga", 0.5, 0.5, 0.2214], ["Ga", 0.6667, 0.8333, 0.2214], ["Ga", 0.5, 0.0, 0.2214], ["Ga", 0.6667, 0.3333, 0.2214], ["Ga", 0.8333, 0.6667, 0.2214], ["Ga", 0.8333, 0.1667, 0.2214], ["N", 0.1667, 0.6667, 0.235], ["N", 0.3333, 1.0, 0.235], ["N", 0.1667, 0.1667, 0.235], ["N", 0.3333, 0.5, 0.235], ["N", 0.5, 0.8333, 0.235], ["N", 0.5, 0.3333, 0.235], ["N", 0.6667, 0.6667, 0.235], ["N", 0.8333, 1.0, 0.235], ["N", 0.6667, 0.1667, 0.235], ["N", 0.8333, 0.5, 0.235], ["N", 0.0, 0.8333, 0.235], ["N", 1.0, 0.3333, 0.235], ["H", 0.3333, 1.0, 0.2568], ["H", 0.1667, 0.1667, 0.2568], ["H", 0.3333, 0.5, 0.2568], ["H", 0.5, 0.8333, 0.2568], ["H", 0.6667, 0.6667, 0.2568], ["H", 0.6667, 0.1667, 0.2568], ["H", 0.8333, 0.5, 0.2568], ["H", 0.0, 0.8333, 0.2568], ["H", 1.0, 0.3333, 0.2568], ["O", 0.9861, 0.4558, 0.6397], ["O", 0.9567, 0.4604, 0.7033], ["O", 0.6437, 0.1745, 0.8331], ["O", 0.3468, 0.0609, 0.7997], ["O", 0.2147, 0.9097, 0.8482], ["Sc", 0.4285, 0.1496, 0.7195], ["O", 0.1621, 0.2858, 0.7785], ["O", 0.4312, 0.4217, 0.6344], ["O", 0.8874, 0.4698, 0.9201], ["O", 0.6924, 0.0708, 0.913], ["O", 0.3962, 0.0413, 0.6841], ["Sc", 0.865, 0.8489, 0.9364], ["N", 0.998, 0.7291, 0.63], ["O", 0.4002, 0.4138, 0.8668], ["Sc", 0.198, 0.0198, 0.9408], ["O", 0.5641, 0.8013, 0.7356], ["Si", 0.3438, 0.772, 0.6604], ["Sc", 0.8038, 0.7181, 0.7055], ["Si", 0.5047, 0.3375, 0.9527], ["O", 0.5772, 0.7359, 0.7905], ["Sc", 0.0736, 0.3756, 0.7139], ["O", 0.4743, 0.3554, 0.9202], ["O", 0.9484, 0.6633, 0.8432], ["O", 0.0137, 0.9704, 0.9625], ["O", 0.7088, 0.0359, 0.7046], ["O", 0.1629, 0.3669, 0.8344], ["O", 0.5, 0.9983, 0.7338], ["O", 0.4072, 0.1689, 0.8496], ["Sc", 0.2899, 0.4658, 0.7962], ["Si", 0.8011, 0.4357, 0.7138], ["O", 0.4433, 0.1705, 0.6319], ["O", 0.7027, 0.4624, 0.6284], ["Si", 0.9699, 0.6621, 0.807], ["Sc", 0.7829, 0.2792, 0.8977], ["O", 0.9792, 0.2699, 0.9093], ["O", 0.0276, 0.5728, 0.9617], ["Si", 0.5115, 0.466, 0.8391], ["O", 0.0773, 0.1633, 0.8698], ["O", 0.6738, 0.2738, 0.7175], ["Sc", 0.2648, 0.5187, 0.8634], ["O", 0.3844, 0.9087, 0.6378], ["O", 0.1943, 0.9886, 0.6458], ["O", 0.4557, 0.3209, 0.6944], ["Si", 0.9339, 0.6111, 0.939], ["Si", 0.475, 0.7149, 0.7634], ["O", 0.3423, 0.6937, 0.9605], ["O", 0.1943, 0.7136, 0.6741], ["O", 0.8322, 0.6515, 0.9586], ["O", 0.0304, 0.0095, 0.7707], ["Si", 0.5837, 0.2534, 0.8507], ["Si", 0.346, 0.8314, 0.946], ["Sc", 0.448, 0.446, 0.7262], ["Sc", 0.3668, 0.2247, 0.8885], ["Sc", 0.3241, 0.4193, 0.9328], ["O", 0.2503, 0.5043, 0.9078], ["Si", 0.7967, 0.6098, 0.7579], ["O", 0.7039, 0.8836, 0.956], ["O", 0.4214, 0.4107, 0.8101], ["O", 0.1311, 0.6058, 0.8676], ["Sc", 0.0788, 0.4541, 0.9305], ["O", 0.749, 0.0852, 0.7787], ["N", 0.9128, 0.7641, 0.7423], ["Sc", 0.9827, 0.6094, 0.6686], ["O", 0.2577, 0.0238, 0.902], ["O", 0.6199, 0.8845, 0.8371], ["O", 0.486, 0.4698, 0.9645], ["Sc", 0.8381, 0.0439, 0.6684], ["N", 0.8432, 0.1652, 0.6361], ["O", 0.3204, 0.8094, 0.9124], ["O", 0.9845, 0.8094, 0.6814], ["Sc", 0.7286, 0.0678, 0.82], ["Sc", 0.255, 0.158, 0.7742], ["Sc", 0.587, 0.4311, 0.663], ["O", 0.0087, 0.5324, 0.813], ["O", 0.5428, 0.5991, 0.6752], ["Si", 0.277, 0.0495, 0.8303], ["O", 0.8152, 0.6087, 0.7925], ["Si", 0.683, 0.022, 0.9449], ["N", 0.2408, 0.8825, 0.9615], ["O", 0.9336, 0.002, 0.9109], ["O", 0.747, 0.844, 0.6855], ["Si", 0.0382, 0.163, 0.9028], ["O", 0.3861, 0.5469, 0.7572], ["N", 0.0904, 0.7975, 0.7876], ["O", 0.5946, 0.2501, 0.8853], ["O", 0.5169, 0.9684, 0.9579], ["O", 0.7973, 0.1539, 0.9632], ["N", 0.7765, 0.5309, 0.6887], ["Si", 0.9856, 0.5358, 0.8481], ["O", 0.9396, 0.2325, 0.7395], ["Si", 0.5981, 0.7632, 0.6689], ["O", 0.3789, 0.6338, 0.8306], ["Si", 0.0892, 0.1969, 0.836], ["O", 0.9395, 0.1296, 0.8204], ["Sc", 0.3243, 0.4694, 0.6608], ["O", 0.9913, 0.2526, 0.6797], ["O", 0.8783, 0.3881, 0.8628], ["Si", 0.3564, 0.0355, 0.652], ["Si", 0.5505, 0.9098, 0.7135], ["O", 0.3427, 0.6508, 0.6389], ["O", 0.6072, 0.6361, 0.8403], ["O", 0.9553, 0.9629, 0.6385], ["O", 0.828, 0.486, 0.7472], ["Sc", 0.1812, 0.8179, 0.8855], ["Sc", 0.9609, 0.1396, 0.7746], ["O", 0.6534, 0.5779, 0.7406], ["Si", 0.0581, 0.8823, 0.7592], ["O", 0.1935, 0.219, 0.918], ["Sc", 0.2981, 0.8926, 0.7733], ["O", 0.0051, 0.7522, 0.9189], ["O", 0.6211, 0.4085, 0.8413], ["O", 0.2701, 0.4364, 0.7018], ["O", 0.4049, 0.2794, 0.7485], ["O", 0.1793, 0.1234, 0.8246], ["O", 0.3607, 0.7536, 0.7738], ["O", 0.3601, 0.1941, 0.9635], ["N", 0.2271, 0.9889, 0.7458], ["O", 0.6414, 0.3357, 0.9625], ["Sc", 0.73, 0.1537, 0.7397], ["O", 0.1681, 0.3857, 0.9605], ["Si", 0.9862, 0.3092, 0.6473], ["Si", 0.0279, 0.8725, 0.6499], ["Si", 0.55, 0.7301, 0.8248], ["O", 0.1442, 0.3455, 0.6359], ["O", 0.6458, 0.8344, 0.6377], ["N", 0.4809, 0.8116, 0.6829]]}, "definitions": "The barrier for holes is the channel's valence edge less the insulator's, and that for electrons is the insulator's conduction edge less the channel's. By our own rule, the glass's valence edge passes over one filled level for every 20 anions, which in oxides usually puts it 0.2 to 0.7 eV under the highest, and with nitrogen can put it further. Its conduction edge passes over up to as many empty levels that are spread over fewer than ten atoms.", "run_times": ["r²SCAN and HSE06 on the channel's crystal (4 atoms): 11 s on 16 vCPUs (Intel Xeon).", "melt, quench and vibrations of the glass with PET-MAD, 6 runs (112 atoms): 2,454 to 2,756 s each on 4 vCPUs (AMD EPYC).", "r²SCAN relaxation of the glass in the DFT code, 6 runs (112 atoms): 258 to 457 s each on 16 vCPUs (Intel Xeon).", "levels of the glass in the DFT code, once with HSE06 and twice with dielectric-dependent PBE0, 6 runs (112 atoms): 338 to 766 s each on 16 vCPUs (Intel Xeon).", "melt and quench of the insulator on the channel with PET-MAD, 10 runs (294 atoms): 1,019 to 3,264 s each on 16 vCPUs (AMD EPYC, Intel Xeon).", "r²SCAN relaxation of the stack in the DFT code, 10 runs (384 atoms): 346 to 936 s each on 16 vCPUs (Intel Xeon)."]}